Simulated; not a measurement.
{"formula": "Ag2CdSiTe4", "space_group": "I-42m", "property": "point defect", "of": {"defect": "F on Te's site"}, "method": {"name": "r²SCAN+rVV10 supercell at one k-point, searched from several starting structures in PBEsol, corrected for its size, and set against HSE06's band edges", "program": "VASP 6.6.1, with our DFT code for the band edges and the permittivity, and pydefect 0.10.1 for the correction", "known_error": "Twenty donors' levels were 0.15 eV from measured ones on average, but the seven deeper than 0.1 eV were 0.4 off and the worst 1.4; formation energies were 0.5 eV off for Schottky and Frenkel pairs, nearly all in halides, and a like calculation of neutral oxygen vacancies was 0.8 eV off."}, "notes": ["Charges from +1 to −3 were calculated, in a supercell of 48 atoms whose images lie 11.7 Å apart. There, at one mean-value k-point, away from Γ, VASP relaxed 20 defect structures with PBEsol, and then, with r²SCAN+rVV10, the best at each charge that the defect held. A relaxation stops, often at its first step in the second functional, once it is predicted to gain under 4 meV more in the first or 8 meV in the second, and that gain is counted. One that runs out of steps may have up to 50 meV left. The size correction (after Kumagai and Oba) uses a static permittivity of 11.0 to 12.1 by axis.", "F₂ is taken as no richer than at 1000 K and 1 bar, and all else is at 0 K.", "The remaining notes are on the crystal's structure and ground state.", "r²SCAN+rVV10 puts Cu's and Ag's filled d levels too high, so such a compound's gap is typically 0.6 to 1.1 eV too narrow, and can close.", "With spin–orbit coupling a gap in r²SCAN+rVV10 is usually too narrow, so it needn't be nearer the real one than the gap without."], "caution": "Some of these results are doubtful; see the notes after them.", "values": {"host_band_gap_eV": 1.11, "stable_charges": [1, -1], "further_charges_may_be_stable": true, "transition_levels": [{"charges": "+1/-1", "above_valence_band_eV": 0.96, "below_conduction_band_eV": 0.15}], "formation_energy_with_fermi_level_at_valence_band_top_eV": {"+1": 1.22, "-1": 3.15}, "formation_energy_with_fermi_level_in_mid_gap_eV": 1.78, "growth_for_these_energies": {"favours_the_defect": "most", "chemical_potentials_from_elements_at_0_K_eV": {"F": -4.19, "Te": -0.01}, "in_equilibrium_with": ["the phases into which the crystal would decompose, in its place", "solid CdTe from the Materials Project", "solid Ag₈SiTe₆ from Alexandria", "solid SiF₄ from the Materials Project", "solid Si₂Te₃ from our own calculations"]}}, "structure": {"cell": {"a": 6.269, "c": 12.613}, "sites": [["Ag", "4d", 0, 0.5, 0.25], ["Cd", "2a", 0, 0, 0], ["Si", "2b", 0, 0, 0.5], ["Te", "8i", 0.2276, 0.2276, 0.3785]], "relaxed_in": "r²SCAN+rVV10", "starting_structure": "a calculated one, made by putting other elements into a structure from the Materials Project or the Crystallography Open Database and relaxing it with the learned potential PET-OMat"}, "ground_state": {"method": "r²SCAN+rVV10", "program": "our DFT code", "energy_above_hull_meV_per_atom": 13, "magnetic_order": "none"}, "notes_on_the_results": {"notes": ["Aligned by the mean electrostatic potential, HSE06's valence-band top lies 0.29 eV below r²SCAN+rVV10's, and its conduction-band bottom 0.18 eV above r²SCAN+rVV10's, whose gap is 0.64 eV with the supercell's settings. These values leave out spin–orbit coupling, which narrows the ground state's gap by 0.19 eV. Unless it is said below, a deep level stays put while those edges move, so its depth changes by that edge's shift.", "The level (+1/−1) takes more than one electron at once (negative U), and there the charge 0 lies 0.13 eV higher by a hydrogen-like estimate.", "At a charge of +1, it has 1 Si at 1.62 Å, where Te had 1 Si at 2.53 Å, 2 Ag at 2.75 Å and 1 Cd at 2.86 Å (of which 2 Ag are now 4.02 to 4.11 Å away and 1 Cd is now 3.85 Å away), and lies 1.0 Å off the site, and 2 Ag atoms have moved 0.7 Å away from the defect's site. At a charge of −1, it has 1 Si at 1.68 Å and 1 Ag at 2.55 Å, where Te had 1 Si at 2.53 Å, 2 Ag at 2.75 Å and 1 Cd at 2.86 Å (of which 1 Ag is now 3.33 Å away and 1 Cd is now 4.61 Å away), and lies 2.2 Å off the site, and one Ag atom has moved 3.2 Å off its site. At a charge of −2, with one unpaired electron and 58% of the atoms' spin on one Si, one Te, two Ag and one Cd, it has 1 Si at 1.68 Å and 1 Ag at 2.69 Å, where Te had 1 Si at 2.53 Å, 2 Ag at 2.75 Å and 1 Cd at 2.86 Å (of which 1 Ag is now 3.28 Å away and 1 Cd is now 4.56 Å away), and lies 2.3 Å off the site, and one Ag atom has moved 2.4 Å towards the defect's site.", "These energies put the crystal 13 meV per atom above its competing phases of other formulas, which is within the functional's error, so it is taken as level with them, which narrows the chemical potentials' range or fixes them.", "At a charge of −2 the last electron lies on the host, is repelled by the defect, and is bound by less than the conduction-band bottom moves from r²SCAN to HSE06, so that charge isn't counted. Whether a charge more negative than −1 is stable isn't known, since that turns on an energy that this method can't give.", "These numbers aren't settled, and are only for information. With the Fermi level at the valence-band top, the formation energy came out at 4.25 eV at a charge of −2 and 5.59 eV at −3. Counted from the valence-band top, the runs put the level (−1/−2) at 1.10 eV.", "At a charge of −1 and −2 it has moved so far that it is really an interstitial beside a vacancy. Only the nearest neighbours are listed, so longer bonds may be left out."]}, "run_times": {"this_property": ["Our DFT code, r²SCAN single point, 2 runs (8 atoms): 8 s (36 k-points) and 8 s (147 k-points) on 4 vCPUs (AMD EPYC).", "Our DFT code, r²SCAN single point with band energies, 5 runs (8 atoms): from 7 s (5×5×5 k-mesh, bands at 11 k-points) to 16 s (5×5×5 k-mesh, bands at 61 k-points) on 4 vCPUs, summing to 55 s.", "Our DFT code, HSE06 single point with band energies (8 atoms, 75 k-points, bands at 2 k-points): 79 s on 16 vCPUs (AMD EPYC).", "Our DFT code, HSE06 single point (8 atoms, 75 k-points): 25 s on 16 vCPUs (Intel Xeon 6975P-C).", "Our DFT code, r²SCAN DFPT Γ-point phonons, permittivity and Born charges with their ground state (8 atoms, 147 k-points, further k-points of its own for the field's response): 4.5 min on 4 vCPUs (Intel Xeon 6975P-C).", "pydefect, finite-size charge corrections, 21 runs: 2 to 3 s each on 4 vCPUs (AMD EPYC), summing to 52 s.", "Its runs, timed or not, include those on the perfect crystal, and any on an element, but not those behind its hull of competing phases."]}}